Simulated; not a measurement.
{"material": "amorphous SiO₂/largely crystalline HfO₂ with an oxide layer of 50% Ca and 50% Nb, at 3.6×10¹⁴ cations/cm²", "family": "thinner and thicker dipole layers between amorphous silica and largely crystalline hafnia", "design": {"dopant": "Ca", "codopant": "Nb", "share": 50, "cations": 4}, "added_cations_1e14_per_cm2": {"Ca": 1.81, "Nb": 1.81}, "method": "Learned potentials made this structure. NEP89 quenched the two films, and PET-MAD relaxed them, and then, with every mass set to 25 u, melted the middle of the stack at 5000 K, held it at 3200 K for 4.5 ps, cooled it to 1400 K in 9 ps and then to 100 K, and relaxed it. r²SCAN at 500 eV (PAW, Γ point, dipole correction) then relaxed it for up to 12 steps, towards 0.12 eV/Å. Atoms tagged 0 stayed where the potentials put them, and those tagged 2 moved as one body. The undoped stacks' and crystalline oxides' values were calculated beforehand in the DFT code, with the same PAW files. A threshold shift is the vacuum step of a blank, which is the same stack with a layer of HfO₂, less this stack's. The blank's layer has as many cations as this one. What HSE06 adds to the blank is taken from a blank with eight. No cell was tested for whether bonds still join the silica to the hafnia.", "check_against_measurements": "At this dose the method failed its check. With La, Al and Y, mean shifts from the blank were 0.165 V off, where predicting no shift gives 0.166, though the three came out in the measured order. From the stack with no layer, which wasn't the check's zero, they were 0.05 V off. The measured values were interpolated or scaled from other doses, and the other elements and quantities are unchecked at this one. No measured shift was compared for Ca. No measured shift was compared for Nb.", "limits": "There is no silicon channel, gate metal or fixed charge, and the layer was put at the interface by hand. The potentials have no explicit long-range electrostatics. PET-MAD's energies favour large dipoles more than r²SCAN's do, so it probably exaggerates differences between layers. The slab's free faces can set its gap. The melt's height is fixed by an assumed volume for each oxide, which the added thickness mostly repeats.", "note": "This is one small glass. Its step scatters from glass to glass by 0.6 to 1.2 V, depending on the layer, so only the mean of many is a prediction. A state's shares are as the DFT code divides it among the atoms, and another division would give other shares.", "zero_of_the_shifts": "The blank only adds HfO₂ to HfO₂, which should shift nothing, yet its vacuum step lies 0.21 ± 0.05 V from that of the stack with no layer, for an unknown cause. So the zero of these shifts is unsure by about that much, and those from the blank were mostly more negative than the measured ones.", "threshold_shift_of_all_cells_V": {"mean": -0.224, "standard_error": 0.067, "cells": 128, "mean_from_the_stack_with_no_layer": -0.011}, "r2SCAN": {"vacuum_step_hafnia_less_silica_eV": -1.282, "slab_gap_eV": 3.651, "highest_filled_state_shares": {"O": 0.96, "Si": 0.0, "Hf": 0.04, "Nb": 0.0, "Ca": 0.0}, "lowest_empty_state_shares": {"O": 0.35, "Si": 0.0, "Hf": 0.11, "Nb": 0.54, "Ca": 0.0}, "threshold_shift_V": 0.768, "largest_force_left_eV_per_angstrom": 0.053, "dopants": {"Ca": {"effective_coordination_number": 5.78, "oxygen_bond_angstrom": 2.391, "share_of_its_oxygens_on_Si": 0.5, "share_of_its_oxygens_on_Hf": 0.5}, "Nb": {"effective_coordination_number": 4.62, "oxygen_bond_angstrom": 1.92, "share_of_its_oxygens_on_Si": 0.2, "share_of_its_oxygens_on_Hf": 0.8}}, "Si_O_Si_bridges": 43, "oxygens_on_one_Si": 11, "O_O_bonds": 0}, "structure_from_the_learned_potentials": {"cell_angstrom": [10.5, 10.5, 28.0], "elements": "O O O Si O O Si O O Si Si Si O O Si Si O Si O Si O Si Si Si O O Si O Si O O O Si Si O O Si O O Si O O Si O O O O O O O O O O Si O Si Si O O Si O O O O O O O O Si O O O O Hf Hf O O O O O O O O Hf Hf O O Hf O O O Hf O O O O Hf Hf O O O O Hf O Hf O O O Hf O Hf Hf O O O O O Hf Hf Hf O O O Hf Hf O O Hf O Hf O O O Hf O Hf O O O O Hf O Hf O O Nb Ca O O O Nb O O O Ca", "tags": "01101111001111000100001000001101110101111011110100001100111001111000101021211221222121121211111111222211122221221211122112212211122222112112221111111111111", "positions_angstrom": [[9.99, 1.163, 5.366], [7.586, 1.277, 10.741], [3.691, 6.493, 16.472], [6.334, 0.602, 7.156], [10.382, 8.322, 9.293], [6.46, 5.136, 12.342], [8.462, 2.62, 10.972], [0.975, 10.08, 11.283], [8.33, 4.993, 7.859], [7.31, 4.896, 9.123], [0.159, 1.65, 9.25], [4.591, 8.86, 9.88], [8.405, 9.314, 10.71], [10.001, 2.618, 10.407], [10.016, 8.405, 7.747], [2.273, 7.023, 6.976], [2.165, 5.665, 6.078], [7.241, 6.306, 11.573], [5.89, 4.426, 8.442], [10.462, 2.546, 6.155], [2.137, 4.033, 8.147], [7.879, 7.685, 5.933], [2.196, 4.792, 12.209], [8.198, 4.75, 6.242], [9.816, 9.944, 7.246], [5.176, 10.099, 6.604], [4.969, 8.501, 6.826], [7.59, 0.715, 6.138], [4.198, 0.79, 13.005], [7.007, 6.26, 9.953], [8.616, 7.689, 7.37], [5.238, 2.022, 12.92], [10.329, 6.393, 11.104], [10.072, 9.383, 10.507], [2.608, 6.528, 8.501], [7.748, 3.75, 10.098], [9.007, 10.452, 5.921], [3.444, 5.535, 12.869], [2.534, 4.656, 10.629], [7.28, 10.339, 10.104], [3.227, 0.819, 11.696], [3.49, 7.952, 6.382], [5.238, 8.276, 12.58], [8.856, 5.998, 11.64], [9.907, 0.272, 9.549], [3.21, 0.82, 14.277], [8.546, 9.016, 5.169], [0.851, 5.816, 12.3], [6.987, 0.029, 8.521], [0.841, 7.789, 7.025], [8.214, 6.169, 5.399], [1.482, 3.083, 5.794], [3.196, 9.686, 9.664], [6.559, 9.017, 17.9], [6.249, 7.796, 6.088], [5.566, 3.624, 7.043], [1.922, 5.23, 9.246], [6.737, 7.702, 12.262], [1.748, 1.413, 9.556], [2.477, 4.132, 6.563], [10.492, 2.224, 7.738], [8.254, 2.994, 12.503], [5.01, 9.827, 13.096], [5.797, 9.778, 10.504], [4.354, 7.925, 11.228], [5.664, 2.043, 7.356], [4.088, 3.887, 6.415], [4.992, 8.235, 8.415], [2.298, 0.236, 10.524], [6.736, 4.058, 5.995], [0.394, 5.715, 9.734], [9.41, 3.754, 5.812], [3.707, 0.376, 20.817], [8.866, 0.54, 18.696], [2.294, 5.632, 21.302], [4.79, 7.548, 14.016], [10.356, 7.302, 15.718], [8.915, 2.134, 22.782], [8.917, 9.13, 22.783], [3.169, 0.212, 17.218], [1.179, 0.383, 21.017], [6.43, 3.884, 21.017], [0.857, 9.134, 22.829], [0.532, 7.494, 13.769], [10.211, 0.382, 22.409], [0.131, 1.953, 14.969], [1.938, 7.896, 17.393], [2.295, 9.132, 21.302], [5.971, 10.488, 17.705], [8.916, 5.634, 22.784], [2.746, 9.173, 19.267], [3.42, 3.873, 18.54], [7.627, 2.066, 19.247], [9.929, 9.069, 18.158], [7.582, 5.731, 19.178], [8.724, 0.728, 16.611], [1.355, 10.014, 17.915], [6.477, 3.461, 13.372], [8.958, 7.377, 20.825], [3.665, 9.13, 22.775], [8.959, 0.378, 20.826], [0.857, 2.133, 22.83], [9.493, 9.205, 15.938], [2.045, 8.56, 13.875], [3.548, 7.32, 18.58], [6.431, 0.385, 21.017], [3.706, 3.88, 20.819], [1.178, 3.882, 21.014], [4.958, 7.382, 22.404], [5.319, 8.058, 18.163], [7.547, 9.134, 21.31], [2.293, 2.134, 21.302], [7.597, 9.165, 19.209], [6.105, 2.133, 22.83], [7.577, 2.735, 14.891], [7.699, 8.301, 16.93], [0.804, 9.999, 16.011], [4.958, 0.382, 22.402], [10.211, 3.882, 22.408], [1.379, 3.504, 15.049], [2.323, 4.002, 16.802], [1.18, 7.382, 21.016], [6.432, 7.384, 21.019], [8.84, 7.251, 18.691], [4.958, 3.882, 22.403], [6.105, 5.632, 22.831], [10.23, 6.099, 18.154], [4.275, 0.744, 18.722], [2.713, 2.072, 19.206], [7.545, 2.134, 21.309], [3.664, 2.131, 22.772], [3.666, 5.634, 22.774], [0.858, 5.631, 22.829], [10.211, 7.382, 22.408], [9.763, 9.124, 13.991], [1.212, 6.094, 16.849], [3.708, 7.378, 20.817], [5.08, 2.557, 18.333], [0.19, 1.064, 18.495], [8.956, 3.881, 20.826], [7.546, 5.633, 21.311], [6.105, 9.135, 22.83], [6.696, 3.907, 18.659], [2.408, 5.654, 19.024], [1.806, 5.702, 14.831], [8.995, 2.65, 15.971], [3.519, 9.355, 15.365], [10.435, 7.949, 11.617], [1.818, 3.488, 13.074], [5.188, 4.565, 14.784], [3.988, 5.937, 14.693], [8.087, 3.637, 17.277], [10.233, 4.27, 15.815], [5.028, 5.074, 18.488], [1.037, 0.23, 13.678]]}, "structure_after_r2SCAN": {"cell_angstrom": [10.5, 10.5, 28.0], "elements": "O O O Si O O Si O O Si Si Si O O Si Si O Si O Si O Si Si Si O O Si O Si O O O Si Si O O Si O O Si O O Si O O O O O O O O O O Si O Si Si O O Si O O O O O O O O Si O O O O Hf Hf O O O O O O O O Hf Hf O O Hf O O O Hf O O O O Hf Hf O O O O Hf O Hf O O O Hf O Hf Hf O O O O O Hf Hf Hf O O O Hf Hf O O Hf O Hf O O O Hf O Hf O O O O Hf O Hf O O Nb Ca O O O Nb O O O Ca", "tags": "01101111001111000100001000001101110101111011110100001100111001111000101021211221222121121211111111222211122221221211122112212211122222112112221111111111111", "positions_angstrom": [[9.99, 1.163, 5.366], [7.678, 1.283, 10.703], [4.062, 6.368, 16.489], [6.334, 0.602, 7.156], [10.402, 8.303, 9.288], [6.65, 5.13, 12.445], [8.55, 2.629, 10.92], [1.078, 10.079, 11.263], [8.33, 4.993, 7.859], [7.31, 4.896, 9.123], [0.242, 1.653, 9.234], [4.668, 8.859, 9.892], [8.498, 9.337, 10.718], [10.082, 2.641, 10.356], [10.016, 8.405, 7.747], [2.273, 7.023, 6.976], [2.165, 5.665, 6.078], [7.361, 6.291, 11.604], [5.89, 4.426, 8.442], [10.462, 2.546, 6.155], [2.137, 4.033, 8.147], [7.879, 7.685, 5.933], [2.401, 4.8, 12.206], [8.198, 4.75, 6.242], [9.816, 9.944, 7.246], [5.176, 10.099, 6.604], [4.969, 8.501, 6.826], [7.59, 0.715, 6.138], [4.366, 0.828, 12.974], [7.049, 6.237, 9.997], [8.616, 7.689, 7.37], [5.455, 2.004, 12.837], [10.455, 6.384, 11.153], [10.166, 9.376, 10.504], [2.608, 6.528, 8.501], [7.778, 3.744, 10.08], [9.007, 10.452, 5.921], [3.686, 5.535, 12.818], [2.662, 4.665, 10.61], [7.358, 10.34, 10.094], [3.3, 0.825, 11.729], [3.49, 7.952, 6.382], [5.362, 8.28, 12.569], [8.976, 6.004, 11.654], [10.019, 0.264, 9.543], [3.434, 0.932, 14.285], [8.546, 9.016, 5.169], [1.033, 5.816, 12.326], [6.987, 0.029, 8.521], [0.841, 7.789, 7.025], [8.214, 6.169, 5.399], [1.482, 3.083, 5.794], [3.296, 9.716, 9.676], [7.136, 8.933, 17.957], [6.249, 7.796, 6.088], [5.566, 3.624, 7.043], [1.976, 5.22, 9.255], [6.86, 7.71, 12.244], [1.837, 1.434, 9.548], [2.477, 4.132, 6.563], [10.492, 2.224, 7.738], [8.43, 2.987, 12.46], [5.126, 9.837, 13.09], [5.889, 9.756, 10.521], [4.444, 7.924, 11.239], [5.664, 2.043, 7.356], [4.088, 3.887, 6.415], [4.992, 8.235, 8.415], [2.391, 0.26, 10.519], [6.736, 4.058, 5.995], [0.47, 5.687, 9.782], [9.41, 3.754, 5.812], [4.371, 0.333, 20.866], [9.457, 0.502, 18.754], [2.959, 5.59, 21.351], [4.995, 7.547, 14.018], [10.897, 7.295, 15.759], [9.579, 2.091, 22.831], [9.581, 9.087, 22.832], [3.721, 0.19, 17.228], [1.844, 0.34, 21.066], [7.095, 3.842, 21.066], [1.522, 9.091, 22.878], [0.839, 7.503, 13.762], [10.875, 0.34, 22.458], [0.487, 1.879, 14.941], [2.491, 7.884, 17.476], [2.96, 9.09, 21.352], [6.516, 10.392, 17.794], [9.58, 5.592, 22.834], [3.416, 9.172, 19.296], [3.972, 3.817, 18.535], [8.25, 2.038, 19.294], [10.506, 9.034, 18.212], [8.198, 5.669, 19.229], [9.228, 0.69, 16.672], [1.936, 9.961, 17.959], [6.704, 3.402, 13.406], [9.623, 7.334, 20.874], [4.33, 9.088, 22.824], [9.623, 0.336, 20.875], [1.521, 2.091, 22.879], [10.017, 9.195, 16.035], [2.35, 8.561, 13.767], [4.14, 7.264, 18.61], [7.096, 0.342, 21.066], [4.37, 3.837, 20.868], [1.842, 3.84, 21.063], [5.623, 7.34, 22.453], [5.938, 7.911, 18.178], [8.211, 9.091, 21.359], [2.958, 2.091, 21.351], [8.181, 9.099, 19.259], [6.769, 2.09, 22.88], [7.89, 2.685, 14.884], [8.285, 8.25, 16.976], [1.367, 9.954, 16.048], [5.622, 0.339, 22.452], [10.875, 3.84, 22.457], [1.785, 3.394, 15.082], [2.753, 3.932, 16.851], [1.844, 7.339, 21.065], [7.096, 7.342, 21.068], [9.442, 7.189, 18.752], [5.623, 3.84, 22.452], [6.77, 5.59, 22.88], [10.847, 6.06, 18.226], [4.832, 0.676, 18.753], [3.297, 2.027, 19.252], [8.21, 2.091, 21.358], [4.328, 2.088, 22.822], [4.33, 5.591, 22.823], [1.523, 5.589, 22.878], [10.875, 7.339, 22.457], [10.121, 9.118, 14.073], [1.78, 6.084, 16.873], [4.372, 7.336, 20.867], [5.644, 2.497, 18.382], [0.774, 1.015, 18.526], [9.62, 3.838, 20.875], [8.21, 5.591, 21.36], [6.769, 9.092, 22.879], [7.236, 3.864, 18.716], [3.035, 5.606, 19.104], [2.22, 5.601, 14.851], [9.365, 2.598, 15.921], [3.78, 9.413, 15.316], [10.569, 7.949, 11.63], [2.061, 3.488, 13.068], [5.379, 4.42, 14.772], [4.274, 5.868, 14.654], [8.531, 3.593, 17.259], [10.625, 4.167, 15.784], [5.589, 5.026, 18.482], [1.316, 0.228, 13.614]]}, "run_times": ["melt and quench of 2 cells with the learned potential PET-MAD, 64 runs (155 atoms): 2,238 to 5,243 s each on 4 vCPUs (AMD EPYC, Intel Xeon).", "r²SCAN relaxation, 128 runs (155 atoms): 98 to 640 s each on 16 vCPUs (AMD EPYC, Intel Xeon).", "HSE06 single point, 4 runs (155 atoms): 400 to 647 s each on 16 vCPUs (AMD EPYC)."]}